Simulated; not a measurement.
{"formula": "C5H10N2O6", "space_group": "P2_1", "property": "orbital make-up of the electronic states", "method": {"name": "r²SCAN+rVV10, with Löwdin's projections of the states", "program": "our DFT code", "known_error": "In our tests on 61 crystals, our DFT code and VASP agreed within 0.05 eV on a centre and 1 point on a share nine times in ten, but another choice of orbitals often changes a share by 10 to 60% of itself, and typically moves a centre by 0.1 eV, or by 0.3 for an early metal's d and 0.7 for a metal's p."}, "notes": ["Our DFT code projects the states on free atoms' orbitals, made orthogonal by Löwdin's method, and our own script averages over energy, so counts and shares are approximate.", "A shell's centre is the mean energy of the middle 80% of its filled states, over all its element's atoms, and its marks are the means around their 10% and 90% points. Its count includes its share of the bonds, so a formally empty shell has one too.", "What a shell has below the lowest energy that is counted, as in the 2s bands of N, O and F, is left out, so its count can be short.", "Energies are from the valence-band top, and states are counted down to −12 eV. A shell may have gaps between its marks, so its centre is a mean and needn't be a level. Weight in a distant band can pull a mark far out, and the centre too.", "The shares of the highest filled and the lowest empty state are means over any states that are degenerate with them. Those within 0.3 eV can differ, since a flatter band nearby can outweigh that state.", "The rest of the states lies in shells that aren't named, such as most elements' outer s, or in no orbital, as between the atoms.", "The remaining notes are on the crystal's structure and ground state.", "In a crystal of molecules, the gap in r²SCAN+rVV10 was typically 35 to 45% narrower than by G₀W₀ in our tests."], "values": {"filled_shells": {"C 2p": {"electrons_per_atom": 2.2, "centre_eV": -5.37, "lower_mark_eV": -8.9, "upper_mark_eV": -2.3}, "H 1s": {"electrons_per_atom": 0.5, "centre_eV": -6.34, "lower_mark_eV": -9.7, "upper_mark_eV": -2.6}, "O 2p": {"electrons_per_atom": 4.7, "centre_eV": -3.41, "lower_mark_eV": -8.0, "upper_mark_eV": -0.6}, "N 2p": {"electrons_per_atom": 4.2, "centre_eV": -4.54, "lower_mark_eV": -8.8, "upper_mark_eV": -0.1}}, "shares_within_0.3_eV_of_the_valence_band_top_percent": {"N 2p": 64, "O 2p": 27, "C 2p": 5, "H 1s": 1, "the rest": 2}, "shares_within_0.3_eV_of_the_conduction_band_bottom_percent": {"C 2p": 50, "O 2p": 31, "H 1s": 10, "N 2p": 1, "the rest": 7}, "shares_of_the_highest_filled_state_percent": {"N 2p": 93, "O 2p": 6, "the rest": 1}, "shares_of_the_lowest_empty_state_percent": {"C 2p": 48, "O 2p": 32, "H 1s": 12, "N 2p": 1, "the rest": 7}}, "structure": {"cell": {"a": 6.609, "b": 6.799, "c": 8.763, "beta": 93.74}, "sites": [["C", "2a", 0.0804, 0, 0.0189], ["C", "2a", 0.2662, 0.5041, 0.4568], ["C", "2a", 0.3004, 0.0525, 0.0224], ["C", "2a", 0.3207, 0.9537, 0.7432], ["C", "2a", 0.3812, 0.1003, 0.869], ["H", "2a", 0.1182, 0.4033, 0.8487], ["H", "2a", 0.1306, 0.3312, 0.2896], ["H", "2a", 0.135, 0.6706, 0.2839], ["H", "2a", 0.2357, 0.2093, 0.4526], ["H", "2a", 0.2454, 0.7993, 0.4401], ["H", "2a", 0.3547, 0.3282, 0.7213], ["H", "2a", 0.3288, 0.1776, 0.0989], ["H", "2a", 0.3389, 0.675, 0.699], ["H", "2a", 0.3867, 0.9315, 0.0765], ["H", "2a", 0.4522, 0.5892, 0.1167], ["O", "2a", 0.0334, 0.4895, 0.0967], ["O", "2a", 0.0227, 0.9614, 0.1572], ["O", "2a", 0.27, 0.0033, 0.6122], ["O", "2a", 0.3253, 0.2939, 0.8275], ["O", "2a", 0.3546, 0.5064, 0.5893], ["O", "2a", 0.3433, 0.7715, 0.7898], ["N", "2a", 0.2184, 0.3325, 0.3882], ["N", "2a", 0.2276, 0.6722, 0.3801]], "relaxed_in": "r²SCAN+rVV10", "starting_structure": "a measured one from the Crystallography Open Database"}, "ground_state": {"method": "r²SCAN+rVV10", "program": "our DFT code", "energy_above_hull_meV_per_atom": 115, "magnetic_order": "none"}, "notes_on_the_results": {"notes": ["The remaining notes are on the crystal's structure and ground state.", "Its volume ends 5% smaller than in the measured structure from which it began. The calculation leaves out thermal and zero-point expansion."]}, "run_times": {"this_property": ["Our DFT code, r²SCAN+rVV10 single point with density of states (46 atoms, 48 k-points, 504-point k-mesh for the density of states): 2.5 min on 16 vCPUs (Intel Xeon)."]}}